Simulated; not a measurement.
{"formula": "LaIr2Si2N", "space_group": "I4/mmm", "property": "electric field gradients and quadrupole couplings", "method": {"name": "r²SCAN", "program": "dft", "known_error": "These runs use's own PAW data, which differ from the ground state's."}, "notes": ["The gradients are for atoms at rest. Vzz is the tensor's principal value of largest size. A coupling is the size of eQVzz/h, for the isotope's tabulated quadrupole moment Q (Stone, IAEA, INDC(NDS)-0833, 2021).", "Spin–orbit coupling is left out, which can move the gradients at and beside Ir. In our tests it moved some heavy elements' by next to nothing, and Bi's in Bi₂Se₃ by over half."], "caution": "Some of these results are doubtful; see the notes after them.", "structure": {"cell": {"a": 4.056, "c": 11.672}, "sites": [["La", "2a", 0, 0, 0], ["Ir", "4d", 0, 0.5, 0.25], ["Si", "4e", 0, 0, 0.3529], ["N", "2b", 0, 0, 0.5]], "relaxed_in": "r²SCAN", "starting_structure": "a calculated one, made by putting other elements into a structure from the Materials Project or the Crystallography Open Database and relaxing it with the learned potential PET-OMat"}, "values": {"sites": {"La": {"Vzz_1e21_V_per_m2": -8.16, "asymmetry": 0.0, "isotope": "139La", "quadrupole_coupling_size_MHz": 40.7, "highest_NQR_line_MHz": 8.71}, "Ir": {"Vzz_1e21_V_per_m2": 4.22, "asymmetry": 0.0, "Vzz_axis": "along c", "isotope": "191Ir", "quadrupole_coupling_size_MHz": 83.2, "highest_NQR_line_MHz": 41.6}, "Si": {"Vzz_1e21_V_per_m2": -0.64, "asymmetry": 0.0}, "N": {"Vzz_1e21_V_per_m2": -0.61, "asymmetry": 0.0, "isotope": "14N", "quadrupole_coupling_size_MHz": 0.301, "highest_NQR_line_MHz": 0.226}}}, "ground_state": {"method": "r²SCAN", "program": "dft", "energy_above_hull_meV_per_atom": 0, "magnetic_order": "none"}, "notes_on_the_results": {"notes": ["At Ir, a coarser mesh of k-points changes the gradient by 6%.", "By Löwdin's projections in the DFT code, Ir's d orbitals hold 8.12 electrons, and dxy + dx²−y² − (dxz + dyz)/2 − dz² is −0.18, with z along the axis of Vzz. These counts move charge from anions to cations, so they compare only between sites with like neighbours, and to about 0.03 electron. A positive imbalance makes Vzz more positive, but uneven p orbitals, which aren't counted, often outweigh it.", "The gradient at Ir is less sure than the known error says.", "At La, Si and N, a coarser mesh of k-points may change the gradient by up to a quarter, or by 0.04 × 10²¹ V/m² where it is small."]}, "run_times": {"this_property": ["r²SCAN single point with electric field gradients (6 atoms, 4,000 k-points): 36 s on 4 vCPUs (Intel Xeon).", "r²SCAN single point with electric field gradients on a coarser k-mesh as a check (6 atoms, 1,944 k-points): 18 s on 4 vCPUs (Intel Xeon).", "r²SCAN single point (6 atoms, 864 k-points): 21 s on 4 vCPUs (AMD EPYC).", "Together these used 5.0 vCPU-minutes."]}}